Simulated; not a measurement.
{"formula": "LiCu2Se2", "space_group": "P-3m1", "property": "plasma frequency and Fermi velocity", "method": {"name": "r²SCAN", "program": "The DFT code and BoltzTraP2 26.3.1", "known_error": "In our tests on 28 metals, its plasma frequencies missed the measured ones by 13% in the median and were mostly too high, most of all in the magnets Fe and FeSn, at 1.7 and 2.6 times the measured."}, "notes": ["BoltzTraP2 interpolated the bands from 294 irreducible k-points. The sums over the Fermi surface are at 300 K, without spin–orbit coupling. The plasma frequency is Drude's, unscreened. All electrons are taken to have one mean free path λ, which isn't calculated. Correlations that make electrons heavier are left out."], "values": {"plasma_frequency_eV": 3.04, "rms_fermi_velocity_1e5_m_per_s": 3.06, "resistivity_times_mean_free_path_1e-16_ohm_m2": 17.0, "lowest_plasma_frequency_eV": 2.41, "highest_plasma_frequency_eV": 3.31, "resistivity_times_mean_free_path_along_best_axis_1e-16_ohm_m2": 14.6, "resistivity_times_mean_free_path_along_worst_axis_1e-16_ohm_m2": 25.2}, "structure": {"cell": {"a": 3.897, "c": 6.637}, "sites": [["Li", "1a", 0, 0, 0], ["Cu", "2d", "1/3", "2/3", 0.3837], ["Se", "2d", "1/3", "2/3", 0.7542]], "relaxed_in": "r²SCAN", "starting_structure": "a calculated one from the Alexandria database"}, "ground_state": {"method": "r²SCAN", "program": "dft", "energy_above_hull_meV_per_atom": 11, "magnetic_order": "none"}, "notes_on_the_results": {"notes": ["The plasma frequency is 3.31 eV in the ab plane and 2.41 along c, with a root mean square of 3.04. On their own k-mesh, these sums have 0.66 states per eV and atom at the Fermi level.", "The resistivity times λ is 14.6 × 10⁻¹⁶ Ω m² in the ab plane and 25.2 along c, with a harmonic mean of 17.0."]}, "run_times": {"this_property": ["r²SCAN single point with band energies, 3 runs (5 atoms, 600 k-points): from 18 s (bands at 101 k-points) to 22 s (bands at 294 k-points) on 4 vCPUs (Intel Xeon), summing to 60 s.", "BoltzTraP2, band interpolation and Boltzmann transport, 2 runs (5 atoms, 5 bands): 3 s (101 irreducible k-points) and 4 s (294 irreducible k-points) on 4 vCPUs (Intel Xeon).", "Together these used 4.5 vCPU-minutes."]}}